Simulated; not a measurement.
{"formula": "Ca4SnS5", "space_group": "I4/mmm", "property": "infrared spectrum", "method": {"name": "r²SCAN, from the harmonic vibrations at Γ and the Born charges", "program": "dft", "known_error": "In our tests of r²SCAN on 200 measured infrared and Raman lines of 41 crystals, half of the frequencies were within 1.6% and nine in ten within 7%, soft ones worst, but no intensity was compared with a measurement."}, "notes": ["By symmetry, the optical modes are 4A1g + 4Eg, seen in Raman spectra alone; and 5A2u + 5Eu, seen in infrared spectra alone.", "Only a few kinds of bond are examined in naming a mode's motion, so it may also stretch others.", "The lines are at their harmonic, transverse frequencies, and a negative one is imaginary. Stability away from Γ wasn't calculated. Intensities are areas, averaged over directions and for a mole of the formula as it's written. A relative one has the largest as 100, and is null where symmetry forbids the line. Brackets give the direction of the field that is absorbed. Only the main shares of the kinetic energy are given.", "The values leave out spin–orbit coupling."], "caution": "Some of these results are doubtful; see the notes after them.", "structure": {"cell": {"a": 4.046, "c": 28.675}, "sites": [["Ca", "4e", 0, 0, 0.2008], ["Ca", "4e", 0, 0, 0.3995], ["Sn", "2a", 0, 0, 0], ["S", "2b", 0, 0, 0.5], ["S", "4e", 0, 0, 0.1016], ["S", "4e", 0, 0, 0.2998]], "relaxed_in": "r²SCAN", "starting_structure": "a calculated one, made by putting other elements into a structure from the Materials Project or the Crystallography Open Database and relaxing it with the learned potential PET-OMat"}, "values": {"infrared_active_lines": 10, "strongest_line_cm-1": null, "as_calculated_for_the_unstable_structure": {"strongest_line_cm-1": null, "its_intensity_km_per_mol": null, "total_intensity_km_per_mol": 6470, "highest_polar_longitudinal_frequency_cm-1": 338, "lines": [{"frequency_cm-1": -41, "symmetry": "Eu (⊥ c)", "relative_intensity": 100, "raman_active": false, "kinetic_energy": "S 80%, Sn 20%"}, {"frequency_cm-1": 57, "symmetry": "Eu (⊥ c)", "relative_intensity": 0, "raman_active": false, "kinetic_energy": "Sn 49%, S 28%, Ca 23%"}, {"frequency_cm-1": 70, "symmetry": "Eg", "relative_intensity": null, "raman_active": true, "kinetic_energy": "Ca 57%, S 43%"}, {"frequency_cm-1": 91, "symmetry": "A2u (∥ c)", "relative_intensity": 8, "raman_active": false, "kinetic_energy": "Sn 62%, S 28%"}, {"frequency_cm-1": 99, "symmetry": "Eu (⊥ c)", "relative_intensity": 0, "raman_active": false, "kinetic_energy": "Ca 57%, S 40%"}, {"frequency_cm-1": 117, "symmetry": "Eg", "relative_intensity": null, "raman_active": true, "kinetic_energy": "Ca 63%, S 37%"}, {"frequency_cm-1": 152, "symmetry": "A1g", "relative_intensity": null, "raman_active": true, "kinetic_energy": "Ca 63%, S 37%"}, {"frequency_cm-1": 171, "symmetry": "A2u (∥ c)", "relative_intensity": 1, "raman_active": false, "kinetic_energy": "Ca 69%, S 27%"}, {"frequency_cm-1": 195, "symmetry": "A2u (∥ c)", "relative_intensity": 30, "raman_active": false, "kinetic_energy": "S 75%, Ca 23%"}, {"frequency_cm-1": 200, "symmetry": "A1g", "relative_intensity": null, "raman_active": true, "kinetic_energy": "Ca 91%"}, {"frequency_cm-1": 222, "symmetry": "Eu (⊥ c)", "relative_intensity": 100, "raman_active": false, "kinetic_energy": "S 56%, Ca 44%", "motion": "stretches Ca–S"}, {"frequency_cm-1": 223, "symmetry": "Eg", "relative_intensity": null, "raman_active": true, "kinetic_energy": "S 57%, Ca 43%", "motion": "stretches Ca–S"}, {"frequency_cm-1": 224, "symmetry": "A2u (∥ c)", "relative_intensity": 31, "raman_active": false, "kinetic_energy": "S 67%, Ca 32%", "motion": "stretches Ca–S"}, {"frequency_cm-1": 227, "symmetry": "Eu (⊥ c)", "relative_intensity": 0, "raman_active": false, "kinetic_energy": "S 60%, Ca 40%", "motion": "stretches Ca–S"}, {"frequency_cm-1": 229, "symmetry": "Eg", "relative_intensity": null, "raman_active": true, "kinetic_energy": "S 63%, Ca 37%", "motion": "stretches Ca–S"}, {"frequency_cm-1": 249, "symmetry": "A1g", "relative_intensity": null, "raman_active": true, "kinetic_energy": "S 91%", "motion": "stretches Ca–S"}, {"frequency_cm-1": 290, "symmetry": "A2u (∥ c)", "relative_intensity": 4, "raman_active": false, "kinetic_energy": "S 67%, Ca 29%", "motion": "stretches Ca–S"}, {"frequency_cm-1": 296, "symmetry": "A1g", "relative_intensity": null, "raman_active": true, "kinetic_energy": "S 62%, Ca 38%", "motion": "stretches Ca–S"}]}}, "ground_state": {"method": "r²SCAN", "program": "dft", "energy_above_hull_meV_per_atom": 28, "magnetic_order": "none"}, "notes_on_the_results": {"notes": ["The mode at 41i cm⁻¹ would give the strongest line if its frequency were real. The second strongest line, at 222 cm⁻¹, is 100% as strong as the strongest, so a small error could make them change places. No line or strength counts as a value, since the structure is unstable.", "The Born charges, as means over directions and each element's atoms, are 2.34 for Ca, 4.72 for Sn and −2.82 for S. A line's dipole needn't follow from the mean Born charges, since their principal values run from 3.22 to 5.47 for Sn and from −5.75 to −1.52 for S.", "An imaginary frequency means that in r²SCAN the crystal would distort along that vibration. Moving the atoms along the vibration at 41i cm⁻¹ would lower the space group to Imm2 or Fmm2, or further, depending on how its components are combined.", "The remaining notes are on the crystal's structure and ground state.", "At its size, the gap in r²SCAN is typically 20 to 40% too narrow, by our tests, and can be under half the real one."]}, "run_times": {"this_property": ["r²SCAN DFPT Γ-point phonons, permittivity and Born charges with their ground state (10 atoms, 243 k-points, 576-point k-mesh for the density and further k-points of its own for the field's response): 71 s on 16 vCPUs (AMD EPYC)."]}}